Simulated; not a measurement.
{"formula": "SrAu2Zn6", "space_group": "P4/mmm", "property": "optical response and colour of a metal", "method": {"name": "r²SCAN", "program": "dft", "known_error": "In our tests on 21 metals, its reflectance near 633 nm missed the measured one by 4 percentage points in the median, but by 19 to 28 in copper, TiN and AuAl₂, and in an earlier test by 38 in VN."}, "notes": ["The spectrum is that of independent particles, without local fields or spin–orbit coupling. The free electrons' damping isn't calculated, but taken as 0.1 eV. The transitions between bands are smeared by 0.1 eV, and their lifetimes, which would smooth peaks and dips, are left out.", "A reflectance is a flat surface's at normal incidence, and the colour is that of its mirror reflection in daylight. They and ε are means over polarisations. The film is free-standing and has that mean ε, and the sunlight is AM1.5G. The sphere is far smaller than the wavelength, and a value for a range is a mean over photon energy. The dip is the lowest clear local minimum from 390 to 750 nm, and its place is only rough.", "r²SCAN puts the filled d bands of Au too high, so any transitions from them begin too low, in a true metal by some tenths of an eV.", "The lowest plasmon is taken as the first energy at which ε₁ rises through zero with an ε₂ under 2, or under 5 if that zero is sharp. The strongest peak of energy loss can lie far higher. Over 8 eV ε₁ often grazes zero, so the plasmon can be many eV wide, and another zero could have counted. Its energy hasn't been tested against measurement."], "values": {"unscreened_plasma_energy_of_free_electrons_eV": 7.08, "least_unscreened_plasma_energy_over_polarisations_eV": 5.42, "polarisation_of_plasmon_and_onset": "across c", "lowest_plasmon_eV": 10.3, "interband_onset_eV": null, "reflectance_percent": {"450 nm": 79, "550 nm": 78, "633 nm": 70, "650 nm": 68}, "permittivity_at_633_nm": {"ε1": -14, "ε2": 33}, "dip_in_reflectance": {"wavelength_nm": 700, "reflectance_percent": 64}, "interband_ε2": {"0.5 eV": 65, "0.75 eV": 50, "1 eV": 39, "1.25 eV": 28, "1.5 eV": 18, "2 eV": 31, "3 eV": 6.7, "5 eV": 2.6}, "plasmonic_quality_−ε1/ε2_at_633_nm": 0.43, "colour_CIELAB": {"L*": 90, "a*": -4, "b*": -1, "C*": 4}, "sunlight_absorbed_by_an_opaque_piece_percent": 23, "daylight_through_a_10_nm_film_percent": 15, "width_of_hyperbolic_range_eV": 0.0, "absorption_of_a_small_sphere_in_water_um2_per_um3": {"400 to 700 nm": 11, "700 to 1350 nm": 3.6}, "mean_interband_ε2_from_800_to_2500_nm": 39}, "structure": {"cell": {"a": 4.203, "c": 9.19}, "sites": [["Sr", "1a", 0, 0, 0], ["Au", "2h", 0.5, 0.5, 0.1512], ["Zn", "1b", 0, 0, 0.5], ["Zn", "1d", 0.5, 0.5, 0.5], ["Zn", "4i", 0, 0.5, 0.3209]], "relaxed_in": "r²SCAN", "starting_structure": "a calculated one from the Alexandria database"}, "ground_state": {"method": "r²SCAN", "program": "dft", "energy_above_hull_meV_per_atom": 72, "magnetic_order": "none"}, "notes_on_the_results": {"notes": ["The free electrons' plasma energy is 7.08 eV (7.8 across c and 5.4 along c). The plasmon is given for light polarised across c, where the crystal conducts best. That polarisation's ε₁ first rises through zero at 7.94 eV, but with an ε₂ of 2.2 that is too damped to count as a plasmon. With such a loss a zero counts only if its width is under a fifth of its energy, and this one's width is more than that energy. The lowest zero that is sharp, or has little loss, is the plasmon at 10.30 eV.", "Up to 8 eV, the mean ε₂ of the transitions between bands has a local peak of 32 at 2.0 eV. For light polarised across c, the ε₂ of the transitions between bands is already over 1 at 0.3 eV, the lowest energy that is looked at, so no onset is given. A clear window, in which it stays under 1 just above the plasmon, is looked for only where the plasmon lies under 5 eV.", "At 633 nm, depending on the polarisation, it reflects 70% across c and 68% along c, a contrast of 3 points by the unrounded values.", "Between 0.5 and 5 eV, a small sphere of it in water absorbs with its most prominent peak at 1.64 eV, where its cross-section for each volume is 7.6 μm² per μm³ and ε is −7.6 + 19i for the polarisation that absorbs most. By 5 eV that cross-section has risen further, to 188. The sphere's plasmon needs ε₁ near −3.5 and a small ε₂."]}, "run_times": {"this_property": ["r²SCAN single point with independent-particle optics (9 atoms, 384 k-points, 192-point k-mesh for the optics, 116 bands, k·p interpolation between the k-points): 70 s on 4 vCPUs (AMD EPYC)."]}}